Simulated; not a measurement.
{"formula": "SrLa2Ta2N6", "space_group": "I4/mmm", "property": "orbital make-up of the electronic states", "method": {"name": "r²SCAN, with Löwdin's projections of the states", "program": "our DFT code", "known_error": "In our tests on 61 crystals, our DFT code and VASP agreed within 0.05 eV on a centre and 1 point on a share nine times in ten, but another choice of orbitals often changes a share by 10 to 60% of itself, and typically moves a centre by 0.1 eV, or by 0.3 for an early metal's d and 0.7 for a metal's p."}, "notes": ["Our DFT code projects the states on free atoms' orbitals, made orthogonal by Löwdin's method, and our own script averages over energy, so counts and shares are approximate.", "A shell's centre is the mean energy of the middle 80% of its filled states, over all its element's atoms, and its marks are the means around their 10% and 90% points. Its count includes its share of the bonds, so a formally empty shell has one too.", "What a shell has below the lowest energy that is counted, as in the 2s bands of N, O and F, is left out, so its count can be short.", "Energies are from the valence-band top, and states are counted down to −12 eV. A shell may have gaps between its marks, so its centre is a mean and needn't be a level. Weight in a distant band can pull a mark far out, and the centre too.", "The shares of the highest filled and the lowest empty state are means over any states that are degenerate with them. Those within 0.3 eV can differ, since a flatter band nearby can outweigh that state.", "The rest of the states lies in shells that aren't named, such as most elements' outer s, or in no orbital, as between the atoms. Most metals' empty p shells aren't projected on, so their neighbours' counts and shares take in part of that weight.", "The empty d shell of Sr is projected on for the shares, and not for the counts.", "The d shells of Sr and La are wide enough to take in part of the neighbours' states, so their weight in the filled states can be too high.", "The f shell of La is empty in the free atom, so its count is mixed in from other states, and its weight in the filled states depends much on the projection.", "r²SCAN puts the empty f levels of La too low, so their share of the lowest empty states can be too high.", "These states are calculated without spin–orbit coupling, which would split Ta 5d."], "caution": "The crystal's structure or ground state is in some doubt; see the notes after the results.", "structure": {"cell": {"a": 4.079, "c": 20.369}, "sites": [["Sr", "2a", 0, 0, 0], ["La", "4e", 0, 0, 0.1794], ["Ta", "4e", 0, 0, 0.3957], ["N", "4e", 0, 0, 0.3021], ["N", "8g", 0, 0.5, 0.0895]], "relaxed_in": "r²SCAN", "starting_structure": "a calculated one, made by putting other elements into a structure from the Materials Project or the Crystallography Open Database and relaxing it with the learned potential PET-OMat"}, "values": {"filled_shells": {"La 5d": {"electrons_per_atom": 1.3, "centre_eV": -3.13, "lower_mark_eV": -4.6, "upper_mark_eV": -1.5}, "La 4f": {"electrons_per_atom": 0.2, "centre_eV": -2.29, "lower_mark_eV": -4.1, "upper_mark_eV": -0.9}, "Ta 5d": {"electrons_per_atom": 2.7, "centre_eV": -3.93, "lower_mark_eV": -5.0, "upper_mark_eV": -2.5}, "N 2p": {"electrons_per_atom": 4.1, "centre_eV": -2.94, "lower_mark_eV": -4.8, "upper_mark_eV": -1.2}}, "shares_within_0.3_eV_of_the_valence_band_top_percent": {"N 2p": 87, "La 5d": 5, "La 4f": 4, "Sr 4d": 2, "the rest": 1}, "shares_within_0.3_eV_of_the_conduction_band_bottom_percent": {"Ta 5d": 35, "Sr 4d": 34, "N 2p": 13, "La 5d": 11, "La 4f": 4, "the rest": 4}, "shares_of_the_highest_filled_state_percent": {"N 2p": 89, "La 5d": 5, "La 4f": 5, "the rest": 1}, "shares_of_the_lowest_empty_state_percent": {"Ta 5d": 77, "La 5d": 16, "La 4f": 4, "Sr 4d": 2}}, "ground_state": {"method": "r²SCAN", "program": "our DFT code", "energy_above_hull_meV_per_atom": 0, "magnetic_order": "none"}, "notes_on_the_results": {"notes": ["The remaining notes are on the crystal's structure and ground state.", "In r²SCAN, a gap as narrow as this crystal's is often half the real one, or less."]}, "run_times": {"this_property": ["Our DFT code, r²SCAN single point with density of states, 2 runs (11 atoms, 8×8×8 k-mesh, 14×14×14 k-mesh for the density of states): 19 to 22 s each on 16 vCPUs (AMD EPYC).", "Of these, the runs added for the analysis of the shells (methods run: r²SCAN) used 5.9 vCPU-minutes.", "Of these, the runs added for the analysis of the band edges (methods run: r²SCAN) used 5.1 vCPU-minutes.", "A calculation may also rest on runs that weren't added for it."]}}